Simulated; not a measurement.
{"formula": "Mn2FeF6", "space_group": "P4_2/mnm", "property": "refractive index and optical absorption", "method": {"name": "r²SCAN+U by independent particles, moved to HSE06's gap, without excitons, local fields, phonons or spin–orbit coupling", "program": "dft", "known_error": "We have no test on magnets, and in our tests on 54 other crystals with direct gaps over 1.2 eV, it missed the refractive index measured below the gap by 3% on average."}, "notes": ["In a magnet one shift for all transitions is crude, and those within an ion's own shell, which colour many such crystals, are missing.", "The onsets share the error of HSE06's gap. In our tests on 44 magnetic insulators of 3d metals, HSE06 missed the measured gap, mostly an edge of absorption, by 0.7 eV on average, and was usually too wide.", "The remaining notes are on the crystal's structure and ground state.", "In our tests on five chlorides and bromides, the gap in r²SCAN with a U was up to 1.5 eV too narrow. We have tested no fluoride, whose gap may be several eV too narrow.", "r²SCAN+U can choose the wrong magnetic order, or give one to a crystal that really has none."], "values": {"refractive_index_at_long_wavelengths": 1.52, "electronic_permittivity": 2.32, "refractive_index_at_589_nm": 1.54, "refractive_index_at_589_nm_by_polarisation": {"across c": 1.53, "along c": 1.55}, "birefringence_at_long_wavelengths": 0.015, "birefringence_at_589_nm": 0.015, "abbe_number": 56, "onset_of_direct_absorption_at_1_per_μm_eV": 5.09, "onset_above_band_gap_eV": 1.59, "onset_of_direct_absorption_at_10_per_μm_eV": 6.64, "direct_absorption_at_589_nm_per_μm": 0, "efficiency_of_an_ideal_solar_cell_0.5_μm_thick_by_direct_absorption_percent": 0.0}, "structure": {"cell": {"a": 4.827, "c": 9.953}, "sites": [["Mn", "4e", 0, 0, 0.3331], ["Fe", "2a", 0, 0, 0], ["F", "4f", 0.2975, 0.2975, 0], ["F", "8j", 0.3058, 0.3058, 0.3345]], "relaxed_in": "r²SCAN+U (U = 1.7 eV on Mn and 2.5 eV on Fe)", "starting_structure": "a calculated one from the Alexandria database"}, "ground_state": {"method": "r²SCAN+U", "program": "dft", "energy_above_hull_meV_per_atom": 2, "magnetic_order": "antiferromagnetic"}, "notes_on_the_results": {"notes": ["Every transition is moved up by 0.68 eV, which makes the least direct gap 3.55 eV, as in HSE06. The band gap in HSE06 is 3.50 eV, and without phonons nothing is absorbed between the two.", "The transition across r²SCAN+U's least direct gap, at Γ, is forbidden or nearly so: its Kane energy 2|p|²/m is under 0.01 eV. No transition at that point up to 3.0 eV higher has a mean Kane energy of 1 eV.", "Direct absorption that is under 1 per μm, but can still matter in a thick piece, begins at the least direct gap of 3.55 eV.", "The polarisations' onsets lie close together: their spread, from where one reaches 1 per μm to where all do, is 0.05 eV.", "Up to 11 eV, the mean ε₂, smoothed, has peaks of 0.54 at 6.8 eV, 1.5 at 9.0 eV and 1.9 at 10.0 eV."]}, "run_times": {"this_property": ["HSE06 single point with band energies (18 atoms, 75 k-points, bands at 1 k-point, spin-polarised): 3.0 min on 16 vCPUs (Intel Xeon).", "r²SCAN+U single point with independent-particle optics, 2 runs (18 atoms, 192 k-points, spin-polarised): 45 s (1 k-point for the optics, 58 empty bands) and 18 min (82 empty bands) on 16 vCPUs (Intel Xeon).", "Together these used 5.7 vCPU-hours."]}}